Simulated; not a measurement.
{"step": "MoF6* + BH2* → MoF5* + BH2F*", "face": "Mo(321)", "about": "Part of a network of reactions for the thermal atomic layer deposition of Mo on itself. The slab was cut from the crystal at rev-vdW-DF2's lattice (a = 3.149 Å), and is 8.2 Å thick, with its lowest 45% of atoms held. It has narrow (110) terraces, between close-packed steps. In rev-vdW-DF2's tests of this slab with Cl, CO and an adatom, a finer k-mesh than the energies' moved an energy of adsorption by up to 0.02 eV (0.9%), a wider cell (where the site was the same) by 0.010 eV (0.5%), and more held layers by 0.007 eV (0.4%), where the percentages are of those energies' mean size.", "method": "Plane-wave PAW DFT in our DFT code. rev-vdW-DF2 made the structures and vibrations, from starts that learned potentials proposed, and r²SCAN+rVV10, optB88-vdW and RPBE are single points on those structures. optB88-vdW is close kin to rev-vdW-DF2, so their agreement shows little, and RPBE has no dispersion, so it binds large fragments too weakly. A star marks what is adsorbed. Each fragment is alone in its cell on a clean face, where a film that grows is crowded and rough. Energies are electronic, with no zero-point energy unless they say so. The slab is Mo66, with its lowest 30 atoms held, in a cell of 1.11 nm² by 25 Å, with a dipole correction. Its k-mesh is 2×2 shifted for structures and 3×3 for energies, which are extrapolated from a Gaussian smearing of 0.2 eV. Each energy had a search for lower electronic states. rev-vdW-DF2's also tested for a magnet, and the other methods have spin only where it found one. Wavenumbers are with the slab held still, so by the reduced mass the stretch of a bond to one of its atoms is too low, by up to about half where that atom is much the lighter. Reactants and products are each at their lowest found, and apart, from runs that aren't among those timed here. For a metal complex that any cycle doses, a whole silane, H2, O2, O3 and N2O, that is only among the forms in which it lands from the gas. Atoms count as bonded within 1.22 times the sum of their covalent radii plus 0.1 Å, and hollows of different stacking aren't told apart.", "search": "The learned potential PET-MAD began 36 scans and 80 guesses with the bonds half made, and refined the lowest, which it also tried at 24 other places. Another learned potential climbed from 32 copies of the lowest tops. DFT tried 3 of the lowest paths, and a lower one may exist. Moves between sites and conformers are taken to be faster than the step. One calculator jumped between all these structures, which is the likely cause of any warning on its trajectory's energy.", "known_errors": ["Against 15 barriers of small molecules on Ru, Rh, Ir and NiAl, derived from measurements (three are those of functionals that match molecular beams, one of them RPBE), the mean absolute error was 0.41 eV (46% of the mean size) in rev-vdW-DF2, 0.50 (55%) in r²SCAN+rVV10, 0.35 (39%) in optB88-vdW and 0.16 (18%) in RPBE. On average rev-vdW-DF2 put the 7 from the gas 0.56 eV (77%) too low, the 5 splittings on the surface 0.29 eV (31%) too low and the 3 recombinations 0.28 eV (22%) too high. In rev-vdW-DF2, 29 differences between them of over 0.2 eV (0.87 on average) were 58% off, and 86% had the right sign. So rev-vdW-DF2 missed our pass mark (0.2 eV and 25%, with differences under 50% off and 85% right in sign). RPBE met it. Trends between faces are barely tested. No measured case had a halogen, a precursor or a large ligand, or was on Mo or a silicide.", "In all 26 whole reactions that were checked against tabulated enthalpies (of metal halides, carbonyls and RuO₄), all four methods put the way from the gaseous precursor to the film too far uphill, by a mean 1.6 to 1.9 eV a molecule (47% to 57% of the mean size). Their spread doesn't show this error, and how it's shared among the steps is unknown.", "A random 162 steps were searched again on PET-MAD alone, about three times as hard and from another seed. In rev-vdW-DF2 its top was over 0.1 eV lower (about 14% of a typical barrier) in 24, and that much higher in 11. Only 10 of the lower ones were converged saddles that lead to the products, and those were at most 0.5 eV lower.", "As a test of the program alone, VASP made r²SCAN+rVV10 single points on the same structures for 1099 steps of smaller fragments without spin. Its barriers differed from our DFT code's by a mean 0.004 eV (0.6% of their mean size), and by at most 0.03."], "outcome": "On the lowest proposed path DFT couldn't converge this step's saddle, so the barrier is only an estimate, which may be too high or too low. The top is no stationary point: DFT relaxed it with its reacting coordinates held where PET-MAD's path was highest, and with springs on any other bond within the adsorbate that was about to part. ", "in_rev-vdW-DF2": {"apart": {"BH2*": "B to 4 Mo; H to 1 Mo (×2)", "MoF5*": "Mo to 6 Mo; F to 1 Mo (×4)", "BH2F*": "B to 3 Mo; H to 1 Mo (×2)"}, "at_the_top": {"bonds_to_the_slab_Å": {"Mo1–Mo(s)": [2.59, 2.79, 2.9, 3.26], "F2–Mo(s)": [2.36], "F4–Mo(s)": [2.09], "F5–Mo(s)": [2.14], "F6–Mo(s)": [2.1], "B8–Mo(s)": [2.33, 2.41, 2.42, 2.56], "H9–Mo(s)": [1.88], "H10–Mo(s)": [1.93]}, "own_bonds_Å": {"Mo1–F2": 2.06, "Mo1–F3": 1.91, "Mo1–F4": 2.12, "Mo1–F5": 2.05, "Mo1–F6": 2.08, "Mo1–F7": 2.09, "F7–B8": 1.84, "B8–H9": 1.36, "B8–H10": 1.29}, "bader_charge_e": -2.31, "bader_charges_e": {"Mo1": 1.93, "F2": -0.67, "F3": -0.58, "F4": -0.65, "F5": -0.66, "F6": -0.64, "F7": -0.68, "B8": 0.59}, "work_function_eV": {"clean": 4.45, "with_it": 5.8}, "d_band_centre_of_the_bonded_atoms_when_clean_eV": -0.19, "largest_move_of_a_slab_atom_Å": 0.15, "wavenumbers_cm-1": "347i 42 57 84 110 122 160 188 202 226 242 254 263 285 323 336 346 368 387 418 443 451 463 544 605 644 1282 1364 1465 1860", "structure_Å": "Mo1 0.00 0.00 1.86; F2 1.74 -1.11 1.88; F3 0.00 0.00 3.77; F4 1.66 1.29 2.02; F5 -1.99 0.00 1.37; F6 -0.68 1.95 2.08; F7 -0.75 -1.95 2.00; B8 -0.89 -3.04 0.53; H9 0.46 -3.28 0.59; H10 -1.29 -3.93 1.38; Mo(s) -1.25 -0.07 -0.64; Mo(s) 0.75 -1.91 -0.67; Mo(s) -0.25 2.25 0.05; Mo(s) 1.87 0.45 0.12; Mo(s) -0.13 -4.38 -1.52; Mo(s) -2.16 -2.48 -1.45; Mo(s) -2.10 -5.06 0.04"}}, "notes": ["MoF6* has no energy, as it relaxed to MoF4* + 2 F*."], "run_times": ["a search for a fragment's poses with the learned potential PET-MAD (73 atoms): 2,243 s on 16 vCPUs (Intel Xeon).", "a search for a step's saddles with the learned potential PET-MAD (76 atoms): 2,715 s on 16 vCPUs (Intel Xeon).", "rev-vdW-DF2 search for a saddle and its ends in our DFT code, with the learned potential PET-MAD choosing the steps (76 atoms): 3,110 s on 16 vCPUs (AMD EPYC).", "rev-vdW-DF2 relaxation of a slab in our DFT code (66 atoms): 29 s on 16 vCPUs (AMD EPYC).", "rev-vdW-DF2 single point on a slab in our DFT code, with a search for lower electronic states, 3 runs (66 to 76 atoms): 16 to 363 s each on 16 vCPUs (AMD EPYC).", "r²SCAN+rVV10 single point on a slab in our DFT code, with a search for lower electronic states, 2 runs (66 to 76 atoms): 117 to 228 s each on 16 vCPUs (AMD EPYC).", "optB88-vdW single point on a slab in our DFT code, with a search for lower electronic states, 2 runs (66 to 76 atoms): 36 to 100 s each on 16 vCPUs (AMD EPYC, Intel Xeon).", "RPBE single point on a slab in our DFT code, with a search for lower electronic states, 2 runs (66 to 76 atoms): 34 to 60 s each on 16 vCPUs (AMD EPYC, Intel Xeon).", "searches for saddles and their ends with a learned potential, and not DFT (76 atoms): 33 s on one shared H100.", "rev-vdW-DF2 force constants of an adsorbate by finite differences in our DFT code, 2 runs (76 atoms): 392 to 792 s each on 16 vCPUs (AMD EPYC, Intel Xeon)."]}